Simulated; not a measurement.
{"formula": "GeSi", "space_group": "C2/m", "property": "orbital make-up of the electronic states", "method": {"name": "r²SCAN, with Löwdin's projections of the states", "program": "our DFT code", "known_error": "In our tests on 61 crystals, our DFT code and VASP agreed within 0.05 eV on a centre and 1 point on a share nine times in ten, but another choice of orbitals often changes a share by 10 to 60% of itself, and typically moves a centre by 0.1 eV, or by 0.3 for an early metal's d and 0.7 for a metal's p."}, "notes": ["Our DFT code projects the states on free atoms' orbitals, made orthogonal by Löwdin's method, and our own script averages over energy, so counts and shares are approximate.", "A shell's centre is the mean energy of the middle 80% of its filled states, over all its element's atoms, and its marks are the means around their 10% and 90% points. Its count includes its share of the bonds, so a formally empty shell has one too.", "Energies are from the valence-band top, and states are counted down to −17 eV. A shell may have gaps between its marks, so its centre is a mean and needn't be a level. Weight in a distant band can pull a mark far out, and the centre too.", "The shares of the highest filled and the lowest empty state are means over any states that are degenerate with them. Those within 0.3 eV can differ, since a flatter band nearby can outweigh that state.", "The rest of the states lies in shells that aren't named, such as most elements' outer s, or in no orbital, as between the atoms."], "caution": "The crystal's structure or ground state is in some doubt; see the notes after the results.", "values": {"filled_shells": {"Ge 4s": {"electrons_per_atom": 1.3, "centre_eV": -9.06, "lower_mark_eV": -11.6, "upper_mark_eV": -4.7}, "Ge 4p": {"electrons_per_atom": 2.8, "centre_eV": -3.4, "lower_mark_eV": -8.4, "upper_mark_eV": -1.1}, "Si 3p": {"electrons_per_atom": 2.7, "centre_eV": -3.51, "lower_mark_eV": -9.0, "upper_mark_eV": -1.1}}, "shares_within_0.3_eV_of_the_valence_band_top_percent": {"Ge 4p": 50, "Si 3p": 46, "Ge 4s": 1, "the rest": 3}, "shares_within_0.3_eV_of_the_conduction_band_bottom_percent": {"Si 3p": 32, "Ge 4s": 29, "Ge 4p": 22, "the rest": 17}, "shares_of_the_highest_filled_state_percent": {"Ge 4p": 53, "Si 3p": 43, "the rest": 3}, "shares_of_the_lowest_empty_state_percent": {"Si 3p": 34, "Ge 4s": 33, "Ge 4p": 16, "the rest": 17}}, "structure": {"cell": {"a": 17.648, "b": 3.922, "c": 7.619, "beta": 90.57}, "sites": [["Ge", "4i", 0.0579, 0, 0.4107], ["Ge", "4i", 0.2999, 0, 0.254], ["Ge", "4i", 0.3698, 0, 0.9812], ["Si", "4i", 0.0565, 0, 0.083], ["Si", "4i", 0.2781, 0, 0.7481], ["Si", "4i", 0.3677, 0, 0.5248]], "relaxed_in": "r²SCAN", "starting_structure": "a calculated one from the Open Quantum Materials Database"}, "ground_state": {"method": "r²SCAN", "program": "our DFT code", "energy_above_hull_meV_per_atom": 58, "magnetic_order": "none"}, "notes_on_the_results": {"notes": ["The remaining notes are on the crystal's structure and ground state.", "Another structure of this formula, one from the Materials Project in space group P2_1, lies 50 meV per atom below the crystal.", "At its size, the gap in r²SCAN is typically 20 to 40% too narrow, by our tests, and can be under half the real one."]}, "run_times": {"this_property": ["Our DFT code, r²SCAN single point with density of states (12 atoms, 196 k-points, 1,800-point k-mesh for the density of states): 56 s on 16 vCPUs (AMD EPYC)."]}}